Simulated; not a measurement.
{"formula": "RuIr2Zn", "space_group": "P4/mmm", "property": "electric field gradients and quadrupole couplings", "method": {"name": "r²SCAN", "program": "dft", "known_error": "These runs use's own PAW data, which differ from the ground state's."}, "notes": ["The gradients are for atoms at rest. Vzz is the tensor's principal value of largest size. A coupling is the size of eQVzz/h, for the isotope's tabulated quadrupole moment Q (Stone, IAEA, INDC(NDS)-0833, 2021).", "Spin–orbit coupling is left out, which can move the gradients at and beside Ir. In our tests it moved some heavy elements' by next to nothing, and Bi's in Bi₂Se₃ by over half."], "caution": "Some of these results are doubtful; see the notes after them.", "values": {"sites": {"Ru": {"Vzz_1e21_V_per_m2": -4.18, "asymmetry": 0.0, "isotope": "101Ru", "quadrupole_coupling_size_MHz": 46.4, "highest_NQR_line_MHz": 13.9}, "Ir": {"Vzz_1e21_V_per_m2": 13.0, "asymmetry": 0.0, "Vzz_axis": "along c", "isotope": "191Ir", "quadrupole_coupling_size_MHz": 256, "highest_NQR_line_MHz": 128}, "Zn": {"Vzz_1e21_V_per_m2": -2.58, "asymmetry": 0.0, "isotope": "67Zn", "quadrupole_coupling_size_MHz": 7.62, "highest_NQR_line_MHz": 2.29}}}, "structure": {"cell": {"a": 2.732, "c": 7.405}, "sites": [["Ru", "1a", 0, 0, 0], ["Ir", "2h", 0.5, 0.5, 0.2467], ["Zn", "1b", 0, 0, 0.5]], "relaxed_in": "r²SCAN", "starting_structure": "a calculated one from the Alexandria database"}, "ground_state": {"method": "r²SCAN", "program": "dft", "energy_above_hull_meV_per_atom": 27, "magnetic_order": "none"}, "notes_on_the_results": {"notes": ["By Löwdin's projections in the DFT code, Ir's d orbitals hold 8.06 electrons, and dxy + dx²−y² − (dxz + dyz)/2 − dz² is −0.10, with z along the axis of Vzz. These counts move charge from anions to cations, so they compare only between sites with like neighbours, and to about 0.03 electron. A positive imbalance makes Vzz more positive, but uneven p orbitals, which aren't counted, often outweigh it.", "The gradient at Ir is less sure than the known error says.", "At Ru and Zn, a coarser mesh of k-points may change the gradient by up to a quarter, or by 0.04 × 10²¹ V/m² where it is small."]}, "run_times": {"this_property": ["r²SCAN single point with electric field gradients (4 atoms, 18,000 k-points): 2.2 min on 4 vCPUs (Intel Xeon).", "r²SCAN single point with electric field gradients on a coarser k-mesh as a check (4 atoms, 7,056 k-points): 38 s on 4 vCPUs (Intel Xeon).", "r²SCAN single point (4 atoms, 3,888 k-points): 24 s on 4 vCPUs (AMD EPYC).", "Together these used 13 vCPU-minutes."]}}